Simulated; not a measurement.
{"series": "Selective deposition: each precursor, with no inhibitor, on two surfaces. The first is bare Cu(111), and the second is α-cristobalite SiO₂(101) with 4.9 Cl per nm²", "what_changes": "the precursor", "about": "These values are gathered from the members' own records, and the series may have further members that aren't given here. A pair of members is compared in the methods that have both. The methods disagree on it if two put it in opposite orders, each by more than any stated margin, and it's otherwise too close to tell if one is within that margin. Signs are counted likewise. A percentage is null where the mean size is within the margin. Agreement between methods doesn't show that they're right.", "quantities": [{"quantity": "the precursor's binding energy on the first clean surface less that on the second, in eV, which is negative where the first binds it more strongly", "methods_and_checks": ["Plane-wave PAW DFT, on periodic slabs. Learned potentials quenched any glass and proposed the poses and paths, and r²SCAN+rVV10 refined the lowest, so it gives the structures, bond lengths and charges. The other functionals' energies are single points on those structures, with hybrids only where the slab has a gap. A lower pose or path may exist, and only a few sorts of first reaction were searched. This method's transition states missed our check against measurements: r²SCAN+rVV10 put 18 of 19, mostly of small molecules on silicon and metals, lower against the gas than experiments do, and was off by 0.38 eV on average (76% of their mean size, or 3.7 decades in a rate at 250 °C), and rev-vdW-DF2 by 0.30 eV (59%). A second check judged r²SCAN+rVV10's mean errors by pass marks that we fixed beforehand. Its measurements are mostly of small molecules, and its desorptions mostly of weakly bound ones, near 200 K. The 55 free-energy barriers to desorption from metals were 22% off, mostly too high, which passes, but is no better than guessing one value for all (rev-vdW-DF2 was 30% off, mostly too low, and misses). Without Au and Ag r²SCAN+rVV10's error is 32%, which would miss. The 31 on bare oxides and graphite were 18% off, which passes (rev-vdW-DF2 was 29% off, and misses). The 20 prefactors of desorption were 1.5 decades off, mostly too high, which only just passes, but is no better than guessing one value for all. The 16 free-energy barriers to a first reaction on metals were 26% off, mostly too low, which misses (rev-vdW-DF2 was 26% off, mostly too low, and misses). The 14 free-energy barriers to a layer's decomposition on metals were 51% off, mostly too high, which misses, and is no better than guessing one value for all (rev-vdW-DF2 was 50% off, and misses). The worst was four times too high, in a perfect layer that left its fragments no free site, and 3 more layers gave no value. The 10 chances that a precursor reacts at a collision were 4.2 decades off, too high in 8, which misses, and is no better than guessing one value for all (rev-vdW-DF2 was 4.0 decades off, too high in 8, and misses). About half of those references are our estimates from the dose that saturates a face, whereas the calculation is for its best site. The 12 chances that H₂ or CH₄ reacts at a collision with a metal were 1.6 decades off, too high in 12, which passes (rev-vdW-DF2 was 1.0 decades off, too high in 10, and passes). The 43 full layers' densities were 27% off, which misses. On metals the outcome was right for 42 of 43 molecules that react on heating, and 18 of 27 that leave whole, which misses. Another 5 of its slowest cases hadn't ended. No rate was checked for a precursor of Mo, Ru or Hf, on a native oxide, or for any precursor on a layer. These are calculated steps on ideal slabs, and no forecast of whether or where a film grows, even where the methods agree. A rule that we built on such steps called 22 of 50 published cases of selective deposition rightly (44%), where always saying “no selectivity” gets 25."], "members": [{"member": "Hf(MeCp)₂Me(OMe) [methoxo(methyl)bis(methylcyclopentadienyl)hafnium]", "r²SCAN+rVV10": -0.55, "rev-vdW-DF2": -0.3, "optB88-vdW": -0.21}, {"member": "Hf(NEtMe)₄ [tetrakis(ethylmethylamido)hafnium]", "r²SCAN+rVV10": -1.23, "rev-vdW-DF2": -0.68, "optB88-vdW": -0.55}, {"member": "HfCl₄ [hafnium tetrachloride]", "r²SCAN+rVV10": -0.87, "rev-vdW-DF2": -0.43, "optB88-vdW": -0.3}, {"member": "HfCp(NMe₂)₃ [(cyclopentadienyl)tris(dimethylamido)hafnium]", "note": "Its binding on Cu(111) has these doubts. The bound molecule comes within 2.3 Å of its periodic image, so its energy includes that contact.", "r²SCAN+rVV10": -0.75, "rev-vdW-DF2": -0.24, "optB88-vdW": -0.17}], "agreement": {"margin": 0.05, "all methods": {"on_each_member's_sign": {"agree": 4, "disagree": 0}, "on_each_pair's_order": {"agree": 5, "disagree": 1}}, "rev-vdW-DF2 against r²SCAN+rVV10": {"on_each_member's_sign": {"agree": 4, "disagree": 0}, "on_each_pair's_order": {"agree": 5, "disagree": 1}, "mean_difference": 0.438, "mean_absolute_difference_as_percent_of_the_mean_size": 51.5, "mean_absolute_difference_in_changes_between_members_as_percent_of_their_mean_size": 44.9}, "optB88-vdW against r²SCAN+rVV10": {"on_each_member's_sign": {"agree": 4, "disagree": 0}, "on_each_pair's_order": {"agree": 5, "disagree": 0, "too_close_to_tell": 1}, "mean_difference": 0.542, "mean_absolute_difference_as_percent_of_the_mean_size": 63.8, "mean_absolute_difference_in_changes_between_members_as_percent_of_their_mean_size": 47.7}}}]}